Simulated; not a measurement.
{"formula": "CoGeIrO6", "space_group": "P-31c", "property": "band gap", "method": {"name": "HSE06, without phonons or spin–orbit coupling", "program": "dft", "known_error": "In our tests on 44 magnetic insulators of 3d metals, HSE06 missed the measured gap, mostly an edge of absorption, by 0.7 eV on average, and was usually too wide."}, "notes": ["Whether the gap is direct is judged in the zone of the magnetic cell, which is twice as large as the crystal's primitive cell and folds its bands.", "Spin–orbit coupling, which is left out, may change this gap.", "An atomic sphere holds only a third to three quarters of a 4d or 5d ion's spin.", "The remaining notes are on the crystal's structure and ground state.", "The magnetic orders were compared without spin–orbit coupling, which is strong on Ir, and can change which is lowest.", "r²SCAN+U can choose the wrong magnetic order, or give one to a crystal that really has none."], "caution": "Some of these results are doubtful; see the notes after them.", "values": {"band_gap_eV": 1.17, "gap_type": "indirect", "least_direct_gap_eV": 1.29, "band_gap_with_spin_orbit_eV": null, "sizes_of_the_largest_moments_within_atomic_spheres_μB": {"Co": 2.64, "Ir": 1.1, "O": 0.17}}, "structure": {"cell": {"a": 4.986, "c": 8.716}, "sites": [["Co", "2b", 0, 0, 0], ["Ge", "2c", "1/3", "2/3", 0.25], ["Ir", "2d", "2/3", "1/3", 0.25], ["O", "12i", 0.0059, 0.3561, 0.1329]], "relaxed_in": "r²SCAN+U (U = 2.3 eV on Co)", "starting_structure": "a calculated one from the Alexandria database"}, "ground_state": {"method": "r²SCAN+U", "program": "dft", "energy_above_hull_meV_per_atom": 89, "band_gap_eV": 0.22, "band_gap_with_spin_orbit_eV": 0.16, "magnetic_order": "antiferromagnetic", "kind_of_order_is_decided_in_this_method": false}, "notes_on_the_results": {"notes": ["HSE06 can hold up moments and open a false gap in a compound of a 4d or 5d metal that is really a metal, as many ruthenates and molybdates are.", "HSE06 with spin–orbit coupling isn't set up here for magnets. The change that the coupling makes in r²SCAN+U would leave a gap of 1.11 eV, but what it does to this partly filled shell there needn't hold in HSE06.", "The remaining notes are on the crystal's structure and ground state.", "The magnetic order is undecided, since the states that were compared may fill their orbitals differently.", "In its magnetic order, a distortion strains the crystal by up to 0.3%, which is averaged out in the structure that is given.", "The ground state's band edges weren't searched for again with spin–orbit coupling, so its gap with that may be too wide."]}, "run_times": {"this_property": ["HSE06 single point with band energies, 2 runs (36 atoms, 20 k-points, spin-polarised): 2.0 min (bands at 7 k-points) and 2.3 min (bands at 9 k-points) on 16 vCPUs (AMD EPYC)."]}}